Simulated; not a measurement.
{"formula": "CsMnSn3O8", "space_group": "P1", "property": "effective masses", "method": {"name": "r²SCAN+U without spin–orbit coupling or phonons, as the bare bands' conductivity masses, averaged over each edge's carriers at 300 K", "program": "The DFT code and BoltzTraP2 26.3.1"}, "notes": ["A carrier's mass is the harmonic mean over directions.", "The distance to the next band is the least at one k-point, among the states within 0.1 eV of the edge.", "The moments are held in their order, which a real crystal may have lost at 300 K. Another order, even of nearly the same energy, can halve or double a heavy mass.", "These masses can depend strongly on the U, and with the same U two codes differed by a quarter in one of our tests. Real carriers in such a crystal may hop as small polarons, which are left out.", "The remaining notes are on the crystal's structure and ground state.", "In our tests on oxides, the gap in r²SCAN with a U missed measured ones by 0.5 eV on average, and was about as often too wide as too narrow.", "r²SCAN+U can choose the wrong magnetic order, or give one to a crystal that really has none."], "caution": "Some of these results are doubtful; see the notes after them.", "values": {"electron_mass_mₑ": 0.39, "electron_masses_by_direction_mₑ": {"at 17° from the normal to the bc plane": 0.34, "at 13° from [11−1]": 0.37, "at 8° from [111]": 0.5}, "electron_density_of_states_mass_mₑ": 0.38, "effective_density_of_conduction_states_at_300_K_per_cm3": 5.9e+18, "distance_to_the_next_conduction_band_of_its_spin_eV": 0.37, "hole_mass_mₑ": 7.0, "hole_masses_by_direction_mₑ": {"at 26° from the normal to the bc plane": 3.5, "at 10° from [01−1]": 8.9, "at 10° from [111]": 31}, "hole_density_of_states_mass_mₑ": 7.5, "effective_density_of_valence_states_at_300_K_per_cm3": 5.1e+20, "distance_to_the_next_valence_band_of_its_spin_eV": 0.99}, "structure": {"cell": {"a": 3.224, "b": 7.513, "c": 7.601, "alpha": 87.73, "beta": 79.75, "gamma": 78.7}, "sites": [["Cs", "1a", 0, 0, 0], ["Mn", "1a", 0.3583, 0.5158, 0.8158], ["Sn", "1a", 0.1796, 0.1986, 0.5174], ["Sn", "1a", 0.6724, 0.4942, 0.1719], ["Sn", "1a", 0.865, 0.8143, 0.4953], ["O", "1a", 0.0142, 0.3866, 0.7058], ["O", "1a", 0.0511, 0.6301, 0.2923], ["O", "1a", 0.2868, 0.3668, 0.0455], ["O", "1a", 0.3553, 0.9553, 0.368], ["O", "1a", 0.3581, 0.7059, 0.6268], ["O", "1a", 0.6581, 0.6469, 0.9456], ["O", "1a", 0.6927, 0.2992, 0.3695], ["O", "1a", 0.6929, 0.0574, 0.6403]], "relaxed_in": "r²SCAN+U (U = 1.7 eV on Mn)", "starting_structure": "a guess, made by putting other elements into another crystal's structure, and relaxing or resizing it with learned potentials"}, "ground_state": {"method": "r²SCAN+U", "program": "dft", "energy_above_hull_meV_per_atom": 0, "magnetic_order": "antiferromagnetic"}, "notes_on_the_results": {"notes": ["The gap of these bands, 1.54 eV, is well under HSE06's, 2.60, but HSE06 can overstate the gaps of such compounds, so either may be the nearer.", "The magnetic cell is twice as large as the crystal's primitive cell. That folds the bands, so the next band can be the same one, brought from another wavevector."], "on_the_method": {"known_error": "We have no test on magnets or on bands as narrow as its holes', whose masses depend strongly on the functional and the U, and whose real carriers often hop as small polarons."}}, "run_times": {"this_property": ["r²SCAN+U single point with band energies, 5 runs (26 atoms, 120 k-points, spin-polarised): from 73 s (bands at 85 k-points) to 2.8 min (bands at 320 k-points) on 16 vCPUs, summing to 9.9 min.", "BoltzTraP2, band interpolation and Boltzmann transport (26 atoms, 6 bands, 527 irreducible k-points): 7 s on 4 vCPUs (Intel Xeon).", "Together these used 2.7 vCPU-hours."]}}